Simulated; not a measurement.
{"property": "charge levels of a point defect", "host": "hafnon, HfSiO₄", "formula": "HfSiO4", "space_group": "I4_1/amd", "defect": "Y on a site of Hf", "symbol": "Y_Hf", "method": "The defects' values and the gaps are calculated by DFT, and not measured. The main ones are the hybrid HSE06's, with PBE0's and r²SCAN's beside them where those were obtained. The program is the DFT code, a plane-wave PAW code, at 420 eV, with one mean-value k-point in each supercell. In every functional the cell is held at r²SCAN's lattice, and the host's sites and the distances between them are r²SCAN's. At each charge r²SCAN relaxed many starts in the small cell (sites, bonds made or broken, spins and random moves), and the best of those in the main cell. HSE06 then relaxed the best few at the charges that might be stable, with further starts where a carrier might settle on one atom. PBE0, whose gap is wider, relaxed HSE06's lowest states again. Charged cells have Kumagai and Oba's correction (Phys. Rev. B 89, 195205), by our own code, with the static permittivity. Band edges are the perfect crystal's in the same functional, a hybrid's from a coarse mesh plus r²SCAN's change to a fine one, and they aren't shifted to the measured gap. As a check of the size, r²SCAN's lowest structures were relaxed again in the large cell. There is no spin–orbit coupling, dispersion term or vibrational energy. Each run's spin is collinear and fixed. Open shells with no net spin were tried only on dangling bonds in a covalent crystal, or where some moments had turned over by themselves. Holes on separate anions were mostly tried only with parallel spins, so their net spin is undecided.", "known_error": "Against 60 measured levels of pairs, most of them in Si and none a deep one in an oxide, this method's HSE06 missed by 0.09 eV on average and by at most 0.42, so close levels or spins may be in the wrong order, and 14 of the 60 came out metastable or at or beyond a band's edge. Against 18 measured binding energies HSE06 missed by 0.21 eV on average and by at most 0.74, nearly always binding too strongly. Other functionals' values weren't checked against measurements. Levels in wide-gap oxides and nitrides are probably less sure, since they move with the share of exact exchange. The large cell moved about 95% of r²SCAN's levels and bindings by 0.09 eV or less, though it tends to move a layered host's further. Searching 61 defects again, with three times the random moves, found a lower state in HSE06 for 5 of them, by 0.2 to 0.5 eV, and at 7 of 183 stable charges.", "definitions": "Each charge has the lowest sites, shape and spin that were found for it, so a level may join states on unlike sites. Levels are thermodynamic. Stable charges, structures and unlabelled values are HSE06's. A level at or just beyond an edge is of a localised state, and may lie inside the real gap, above all where HSE06's is too narrow. Another functional's values are for the same charges, from its own valence band, and may lie outside its own gap. They're left out where no such state was obtained in it, or its lowest isn't counted. A state isn't counted if a carrier has over 30% of its weight spread on the far half of the atoms, so shallow, hydrogen-like levels are missing, and such a donor or acceptor shows as charged across the gap. Nor is one in which the host breaks down at an extreme charge, by joining its anions with more holes than the parts bring or by further atoms leaving their sites, though most that have a milder charge's shape do count, as do most pairs with v_O at +2. Such states weren't searched in full. A state's energy is its cell's less the perfect cell's, with its electrons exchanged at the valence band's top and no reservoir for its atoms. Its nearest atoms are in Å from its middle. An atom's moment is the spin in its share of the cell, which can be a neighbour's dangling bond's. A small v is a vacancy.", "notes_with_values_in_HSE06_unless_they_name_another_method": ["Some of these results are doubtful; see the notes after them."], "band_gap_eV": {"HSE06": 7.24, "PBE0": 8.02, "r2SCAN": 6.0}, "stable_charges_in_HSE06": [0, -1], "charge_transition_levels": [{"transition": "(0/-1)", "above_valence_band_eV": {"HSE06": 0.31, "PBE0": 0.68}, "below_conduction_band_in_HSE06_eV": 6.93}], "states": [{"method": "HSE06", "charge": 2, "stable_for_fermi_levels_eV": null, "net_spin_μB": 3, "structure": "One Y lies on an 8-fold site of Hf, with 8 O at 2.16 to 2.55 Å. Its largest moments, in μB, are 0.72 on O, 0.67 on O, 0.46 on O and 0.41 on O.", "energy_eV": {"HSE06": 11874.367}, "of_which_Kumagai_Oba_correction_eV": 0.344}, {"method": "HSE06", "charge": 1, "stable_for_fermi_levels_eV": null, "net_spin_μB": 2, "structure": "One Y lies on an 8-fold site of Hf, with 8 O at 2.17 to 2.46 Å. Its largest moments, in μB, are 0.73 on O and 0.70 on O.", "energy_eV": {"HSE06": 11874.12}, "of_which_Kumagai_Oba_correction_eV": 0.052}, {"method": "HSE06", "charge": 0, "stable_for_fermi_levels_eV": [0.0, 0.31], "net_spin_μB": 1, "structure": "One Y lies on an 8-fold site of Hf, with 8 O at 2.21 to 2.38 Å. Its largest moments, in μB, are 0.56 on O and 0.32 on O.", "energy_eV": {"HSE06": 11874.104}, "of_which_Kumagai_Oba_correction_eV": 0, "nearest_atoms": ["Y 0.00 0.00 0.00", "O 2.18 0.00 0.41", "O -2.18 0.00 0.40", "O 0.00 -2.18 -0.39", "O 0.01 2.33 -0.33", "O 1.25 0.02 -2.00", "O -1.25 0.02 -2.00", "O 0.00 1.22 2.04", "O 0.01 -1.28 2.01", "O -0.21 4.74 -0.73", "O -1.17 6.49 -1.90"], "next_state_found": {"method": "HSE06", "higher_by_eV": {"HSE06": 0.03}, "net_spin_μB": 1, "structure": "One Y lies on an 8-fold site of Hf, with 8 O at 2.20 to 2.50 Å. Its largest moments, in μB, are 0.72 on O."}}, {"method": "HSE06", "charge": -1, "stable_for_fermi_levels_eV": [0.31, 7.24], "net_spin_μB": 0, "structure": "One Y lies on an 8-fold site of Hf, with 8 O at 2.22 to 2.37 Å.", "energy_eV": {"HSE06": 11874.412}, "of_which_Kumagai_Oba_correction_eV": 0.203, "nearest_atoms": ["Y 0.00 0.00 0.00", "O 0.00 -2.19 -0.39", "O -2.19 0.00 0.39", "O 2.19 0.00 0.39", "O 0.00 2.19 -0.39", "O 1.26 0.00 -2.01", "O 0.00 -1.26 2.01", "O 0.00 1.26 2.01", "O -1.26 0.00 -2.01"]}], "search": {"charges_tried": [-5, -4, -3, -2, -1, 0, 1, 2], "r2SCAN_relaxations_in_the_small_cell": 433, "r2SCAN_relaxations_in_the_main_cell": 31, "HSE06_relaxations": 20}, "host_crystal": {"lattice": "relaxed in r²SCAN", "primitive_cell_Å": ["3.2908 3.2908 2.9857", "-3.2908 -3.2908 2.9857", "3.2908 -3.2908 -2.9857"], "atoms_Å": ["Hf 0.0000 -1.6454 0.7464", "Hf 3.2908 -1.6454 2.2393", "Si 3.2908 -1.6454 -0.7464", "Si 0.0000 -1.6454 3.7321", "O 3.2908 -2.8605 -1.8219", "O 0.0000 -0.4302 4.8076", "O 1.2151 -1.6454 2.6566", "O 2.0756 -1.6454 0.3291", "O 0.0000 -3.7210 1.1637", "O 3.2908 0.4302 1.8219", "O -1.2151 -1.6454 2.6566", "O 4.5059 -1.6454 0.3291"], "static_permittivity_in_r2SCAN_xx_yy_zz": [11.6, 11.6, 11.6], "supercells": {"small": {"atoms": 96, "nearest_image_Å": 11.1}, "main": {"atoms": 180, "nearest_image_Å": 13.7, "matrix": [[3, 1, 1], [-1, 0, 2], [-2, -3, -2]], "k_point": [0.23, -0.23, 0.25]}, "large": {"atoms": 360, "nearest_image_Å": 15.9}}}, "notes_on_the_results": {"notes_with_values_in_HSE06_unless_they_name_another_method": ["As the cell gives it, Y_Hf would also take the charge -3 within 0.3 eV of the conduction band. That isn't counted, as those electrons may be the host's own, and so may those of any level as near to that band.", "Y_Hf(-3) has a state in which atoms of the host have left their sites to take the further electrons, which isn't counted. It would lie under the more positive charges for a Fermi level above 7.15 eV."]}, "run_times": ["search of many r²SCAN relaxations, four at a time, in the small cell, 8 runs (96 atoms): 603 to 2,823 s each on 16 vCPUs (AMD EPYC).", "r²SCAN relaxation, in the main cell, 32 runs: 76 to 891 s each on 8 vCPUs (AMD EPYC).", "HSE06 band edges, in the primitive cell (12 atoms): 20 s on 32 vCPUs (AMD EPYC).", "r²SCAN band edges, in the primitive cell, 2 runs (12 atoms): 6 to 15 s each on 32 vCPUs (AMD EPYC).", "HSE06 relaxation, in the main cell, 21 runs: 7 to 74 s each on one H100.", "HSE06 relaxation, in the main cell, which ended unfinished: 56 s on one H100.", "r²SCAN relaxation, in the large cell, 5 runs: 5 to 10 s each on one H100.", "PBE0 relaxation, in the main cell, 8 runs: 6 to 31 s each on one H100.", "PBE0 band edges, in the primitive cell (12 atoms): 15 s on 32 vCPUs (AMD EPYC)."]}